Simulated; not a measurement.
{"formula": "Ru2B3", "space_group": "P6_3/mmc", "property": "pair of antisites", "of": {"defect": "B and Ru on each other's sites", "ends_as": "another defect, in which an exchanged atom lies far from the site that it was given", "charge": 0}, "method": {"name": "r²SCAN supercell, relaxed in a fixed cell", "program": "dft", "known_error": "It wasn't checked against measurement; in seven tests a larger cell changed it by up to 0.34 eV, and may change it by more where the two atoms aren't neighbours or leave their sites."}, "notes": ["Two nearby atoms of unlike elements, from among B and Ru, were exchanged in a supercell of 90 atoms that repeats every 8.7 Å, and all atoms were relaxed in the fixed cell.", "An element's sites are numbered in the order in which the structure lists them."], "caution": "Some of these results are doubtful; see the notes after them.", "structure": {"cell": {"a": 2.907, "c": 12.769}, "sites": [["Ru", "4f", "1/3", "2/3", 0.64], ["B", "2c", "1/3", "2/3", 0.25], ["B", "4f", "1/3", "2/3", 0.0307]], "relaxed_in": "r²SCAN", "starting_structure": "a measured one from the Crystallography Open Database"}, "values": {"energy_to_exchange_two_nearby_atoms_eV": 8.64}, "ground_state": {"method": "r²SCAN", "program": "dft", "energy_above_hull_meV_per_atom": 0, "magnetic_order": "none"}, "notes_on_the_results": {"notes": ["The cheapest pair that stays exchanged is B2–Ru (3.63 Å), whose exchange takes 8.64 eV.", "The exchanged Ru ends 0.9 Å from the site that it was given, so the energy is that of what the swap turns into, and not of a plain pair of antisites. The distances that shorten by 0.4 Å or more, to under 3.6 Å, are 2 B–Ru from 2.91 to 2.22 Å, 1 Ru–Ru from 3.63 to 2.82 Å, 2 B–Ru from 2.91 to 2.31 Å, 5 B–B from 2.18 to 1.73 Å, 1 B–B from 4.04 to 1.75 Å, 1 B–B from 2.80 to 1.76 Å and 24 more, which may include new bonds. Besides, 3 B and 1 Ru move by 0.9 to 1.3 Å.", "A learned potential (PET-OMat) gave DFT its first guess. It also pushed the atoms around this pair to look for other minima, and the lowest that it reached in that way led DFT to a higher form. Also relaxed: B2–Ru (3.63 Å) from a pushed guess, 0.14 eV higher. B1–Ru (2.19 Å) and B2–Ru (2.18 Å) don't count, since on relaxing one of the two atoms goes back to its own site. A further pair was relaxed only with that potential, which puts B1–Ru (3.64 Å) higher, though it can misrank them."]}, "run_times": {"this_property": ["The learned potential PET-OMat, relaxations of a supercell with an antisite pair, 2 runs (90 atoms, 2 defect positions): 33 to 73 s each on 16 vCPUs (Intel Xeon).", "r²SCAN relaxation in a fixed cell, 5 runs (90 atoms, 3×3×3 k-mesh): from 10 min (8 steps) to 52 min (15 steps) on 16 vCPUs, summing to 1.8 h.", "r²SCAN single point, 8 runs (90 atoms, 3×3×3 k-mesh, spin-polarised): 2.1 to 25 min each on 16 vCPUs, summing to 81 min.", "r²SCAN single point, 2 runs (10 atoms): 8 s (243 k-points) and 11 s (2,205 k-points) on 4 vCPUs (Intel Xeon).", "r²SCAN single point, 2 runs (90 atoms, 245 k-points): 5.8 min each on 32 vCPUs (AMD EPYC).", "Together these used 58 vCPU-hours.", "Its runs, timed or not, include those on the perfect crystal."]}}